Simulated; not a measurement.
{"material": "IrCuB", "space_group": "Fdd2 (43)", "method": "Plane-wave PAW DFT in our DFT code, on a perfect, fully ordered crystal, which may really be disordered, or stable only at another pressure or temperature. The main method, r²SCAN, relaxed it at 0 K within its space group, and searched its primitive cell for a lower electronic or magnetic state. Its Fermi surface is in r²SCAN, PBEsol, LAK (the meta-GGA of Lebeda, Aschebrock and Kümmel), HSE06 and r²SCAN with spin–orbit coupling, all from that structure and any moments, with no further search. Spin–orbit coupling is left out unless it's named. The interpolated bands were cut into sheets at a row of energies, for a thermal mean at 295 K, and Chambers's formula was summed over the electrons' semiclassical orbits on them, without magnetic breakdown. Except in any section on phonons, the scattering isn't calculated. Every state is assumed to have either the same mean free path λ or the same relaxation time, whose size then cancels from the weak-field Hall coefficient. In r²SCAN with spin–orbit coupling the sheets are the program's coarser ones, since the run with the usual ones failed. The Hall tensors for assumed scattering in r²SCAN with spin–orbit coupling, at 295 K, and any bands' parts of them, come instead from further runs, in which our own code summed the weak-field limit of Chambers's formula over the sheets' triangles, with no orbits. Those sheets were cut at the usual accuracy.", "definitions": "The Hall tensor R is that of E = (R B) × J, and is negative for electrons. Its mean is a third of its trace. The Hall density is 1/|eR|, from that mean, and counts the carriers only for a single round pocket. ρλ is the resistivity times an equal path, and its mean is that of the mean conductivity. The Hall mobility is the size of the mean R over the mean resistivity, so in an anisotropic metal it mixes directions. It's left out where the anisotropy is extreme, or puts it above the mobility for every choice of axes. The ballistic conductance is per area of the named plane. x lies along a, y in the plane of a and b, and z at right angles to both.", "tests": "Our tests, as shares of a Hall tensor's largest component (or of 0.5e-10 m³/C, if that is more), for assumed scattering: in the main method, finer meshes and sheets moved about 4,000 metals' tensors at 0 K by a median 0.3%, about one in 100 by over 10%, and the worst by 56%. Our own sum over the triangles stands in for the orbits where the usual sheets failed, where ρλ differs over tenfold between directions, or where the tensors at 0 and 295 K lie very far apart. In PBEsol, VASP with BoltzTraP2 repeated 131 cells of up to 8 atoms within a median 2.5% for equal paths and 5% for equal times, though a tenth were over about 20% off, and the worst 73%. The finer settings moved the mean transverse magnetoresistance at 100 T nm by a median 0.3% of itself and up to 20%, where it's over 0.001%. HSE06's k-mesh is twice as coarse as the others', and neither it nor the phonons' meshes were tested.", "lab_check": "Our Hall coefficients missed their lab check, which was fixed beforehand for equal paths. In 15 nonmagnetic compounds at room temperature, two of them silicides and none an aluminide, the main method's differed from the measured ones by a median 59%, with one sign wrong, and 5 of 14 elements' signs were wrong too. For equal times the compounds' differed by 57%, with no sign wrong. With the phonons' own scattering they differed by 39%, with no sign wrong, in the 14 that gave a value. Most of the measurements are of films or were read off figures, and three doubtful ones were left out. Other studies of three of our worst misses, which we looked for only afterwards, differ from those used by up to tenfold and lie nearer to ours, so these figures may overstate our errors up to twofold.", "doubts": ["Some of these results are doubtful; see the notes after them."], "with_the_phonons'_scattering": "Its phonons weren't calculated, so its stability is unchecked too.", "Hall_coefficient_at_295_K_for_assumed_scattering_1e-10_m3_C": {"r²SCAN": {"equal_mean_free_paths": {"field along a": 1.65, "field along b": -2.22, "field along c": 8.38, "mean": 2.6}, "equal_relaxation_times": {"field along a": 2.66, "field along b": -3.79, "field along c": 3.88, "mean": 0.919}}, "PBEsol": {"equal_mean_free_paths": {"field along a": 2.69, "field along b": -0.971, "field along c": 9.56, "mean": 3.76}, "equal_relaxation_times": {"field along a": 1.9, "field along b": -3.83, "field along c": 3.93, "mean": 0.666}}, "LAK": {"equal_mean_free_paths": {"field along a": 1.53, "field along b": -3.33, "field along c": 2.74, "mean": 0.315}, "equal_relaxation_times": {"field along a": 3.32, "field along b": -3.8, "field along c": 1.13, "mean": 0.216}}, "HSE06": {"equal_mean_free_paths": {"field along a": 2.62, "field along b": -3.82, "field along c": -5.69, "mean": -2.3}, "equal_relaxation_times": {"field along a": 4.27, "field along b": -3.74, "field along c": -3.8, "mean": -1.09}}, "r²SCAN with spin–orbit coupling": {"equal_mean_free_paths": {"field along a": 0.891, "field along b": -2.64, "field along c": 6.59, "mean": 1.61}, "equal_relaxation_times": {"field along a": 1.45, "field along b": -4.32, "field along c": 3.85, "mean": 0.326}}}, "its_mean_for_equal_paths": {"sign": "The methods disagree on its sign.", "range_across_methods_1e-10_m3_C": 6.06, "as_percent_of_their_mean_size": 290.0}, "from_that_mean": {"r²SCAN": {"sign": "as of holes", "Hall_density_1e22_per_cm3": 2.4, "Hall_density_per_atom": 0.281, "Hall_mobility_for_each_nm_of_path_cm2_V_s": 0.687}, "PBEsol": {"sign": "as of holes", "Hall_density_1e22_per_cm3": 1.66, "Hall_density_per_atom": 0.194, "Hall_mobility_for_each_nm_of_path_cm2_V_s": 1.04}, "HSE06": {"sign": "as of electrons", "Hall_density_1e22_per_cm3": 2.71, "Hall_density_per_atom": 0.317, "Hall_mobility_for_each_nm_of_path_cm2_V_s": 0.495}, "r²SCAN with spin–orbit coupling": {"sign": "as of holes", "Hall_density_1e22_per_cm3": 3.87, "Hall_density_per_atom": 0.453, "Hall_mobility_for_each_nm_of_path_cm2_V_s": 0.439}}, "by_band_in_r²SCAN_for_equal_paths": {"about": "The bands near the Fermi level, upwards in energy, but for those with next to no part. Two that a screw axis sticks together on a face of the zone count as one.", "bands": [{"percent_of_the_conductivity": 2.0, "part_of_the_mean_Hall_coefficient_1e-10_m3_C": 2.96}, {"percent_of_the_conductivity": 50.2, "part_of_the_mean_Hall_coefficient_1e-10_m3_C": 12.1}, {"percent_of_the_conductivity": 47.7, "part_of_the_mean_Hall_coefficient_1e-10_m3_C": -12.3}, {"percent_of_the_conductivity": 0.1, "part_of_the_mean_Hall_coefficient_1e-10_m3_C": -0.123}]}, "magnetoresistance": {"about": "The rise of the resistivity in a field, in % and to no finer than 0.001, for equal paths. It depends only on the field times the path. A mean is over fields and currents along x, y and z. These values have no lab check.", "transverse_mean": {"r²SCAN": {"100 T nm": 2.7, "1000 T nm": 70.0}, "PBEsol": {"100 T nm": 2.6, "1000 T nm": 69.0}, "LAK": {"100 T nm": 2.6, "1000 T nm": 70.0}, "HSE06": {"100 T nm": 2.6, "1000 T nm": 73.0}, "r²SCAN with spin–orbit coupling": {"100 T nm": 2.6, "1000 T nm": 69.0}}, "longitudinal_mean": {"r²SCAN": {"100 T nm": 1.2, "1000 T nm": 22.0}, "PBEsol": {"100 T nm": 1.2, "1000 T nm": 21.0}, "LAK": {"100 T nm": 1.2, "1000 T nm": 22.0}, "HSE06": {"100 T nm": 1.3, "1000 T nm": 21.0}, "r²SCAN with spin–orbit coupling": {"100 T nm": 1.3, "1000 T nm": 22.0}}, "in_r²SCAN_at_100_T_nm": {"field along x": {"current along x": 1.6, "current along y": 4.1, "current along z": 1.7}, "field along y": {"current along x": 3.0, "current along y": 1.4, "current along z": 1.4}, "field along z": {"current along x": 2.7, "current along y": 3.1, "current along z": 0.58}}}, "Fermi_surface": {"r²SCAN": {"rho_lambda_1e-16_ohm_m2": {"along a": 47.1, "along b": 37.6, "along c": 31.9, "mean": 37.9}, "mean_speed_1e5_m_s": 4.69, "ballistic_conductance_1e15_S_m2": {"(001)": 0.215, "(100)": 0.167, "(010)": 0.193, "(110)": 0.191, "(101)": 0.206, "(011)": 0.216, "(111)": 0.206}}, "PBEsol": {"rho_lambda_1e-16_ohm_m2": {"along a": 44.7, "along b": 36.0, "along c": 30.6, "mean": 36.2}, "mean_speed_1e5_m_s": 4.43, "ballistic_conductance_1e15_S_m2": {"(001)": 0.224, "(100)": 0.175, "(010)": 0.201, "(110)": 0.2, "(101)": 0.215, "(011)": 0.225, "(111)": 0.215}}, "LAK": {"rho_lambda_1e-16_ohm_m2": {"along a": 51.0, "along b": 41.8, "along c": 33.7, "mean": 41.0}, "mean_speed_1e5_m_s": 4.73, "ballistic_conductance_1e15_S_m2": {"(001)": 0.202, "(100)": 0.155, "(010)": 0.176, "(110)": 0.175, "(101)": 0.193, "(011)": 0.2, "(111)": 0.191}}, "HSE06": {"rho_lambda_1e-16_ohm_m2": {"along a": 58.1, "along b": 47.8, "along c": 37.8, "mean": 46.5}, "mean_speed_1e5_m_s": 5.52, "ballistic_conductance_1e15_S_m2": {"(001)": 0.181, "(100)": 0.136, "(010)": 0.156, "(110)": 0.154, "(101)": 0.171, "(011)": 0.176, "(111)": 0.168}}, "r²SCAN with spin–orbit coupling": {"rho_lambda_1e-16_ohm_m2": {"along a": 46.5, "along b": 34.6, "along c": 32.0, "mean": 36.7}, "mean_speed_1e5_m_s": 4.39, "ballistic_conductance_1e15_S_m2": {"(001)": 0.216, "(100)": 0.17, "(010)": 0.205, "(110)": 0.198, "(101)": 0.207, "(011)": 0.221, "(111)": 0.21}}}, "at_0_K": {"Hall_coefficient_1e-10_m3_C": {"r²SCAN": {"equal_mean_free_paths": {"field along a": 0.003, "field along b": -4.82, "field along c": 10.2, "mean": 1.79}, "equal_relaxation_times": {"field along a": 2.21, "field along b": -4.44, "field along c": 4.01, "mean": 0.596}}, "LAK": {"equal_mean_free_paths": {"field along a": 0.019, "field along b": -5.43, "field along c": 1.22, "mean": -1.4}, "equal_relaxation_times": {"field along a": 2.61, "field along b": -4.45, "field along c": 0.706, "mean": -0.378}}, "HSE06": {"equal_mean_free_paths": {"field along a": -1.06, "field along b": -6.45, "field along c": -13.4, "mean": -6.98}, "equal_relaxation_times": {"field along a": 4.03, "field along b": -4.07, "field along c": -8.84, "mean": -2.96}}}, "largest_change_of_a_component_with_finer_meshes_and_sheets_in_r²SCAN": {"equal_mean_free_paths": {"1e-10_m3_C": 0.014, "percent_of_the_largest_component": 0.1}, "equal_relaxation_times": {"1e-10_m3_C": 0.023, "percent_of_the_largest_component": 0.5}}}, "copper_calculated_likewise": {"Hall_coefficient_at_295_K_1e-10_m3_C": {"with_the_phonons'_scattering": {"r²SCAN": -0.399, "PBEsol": -0.389, "RPBE": -0.477}, "equal_mean_free_paths": {"r²SCAN": -0.357, "PBEsol": -0.358, "LAK": -0.35, "HSE06": -0.375}, "equal_relaxation_times": {"r²SCAN": -0.452, "PBEsol": -0.453, "LAK": -0.444, "HSE06": -0.472}}, "transverse_magnetoresistance_at_100_T_nm_percent": {"r²SCAN": 0.027, "PBEsol": 0.027, "LAK": 0.027, "HSE06": 0.028}}, "structure_in_r²SCAN": {"conventional_cell": {"lengths_A": [8.679, 9.9387, 6.5054], "angles_deg": [90.0, 90.0, 90.0]}, "primitive_vectors_A": [[0.0, 4.9693, 3.2527], [4.3395, 0.0, 3.2527], [4.3395, 4.9693, 0.0]], "fractional_sites": [["Ir", 0.1214, 0.8787, 0.1525], ["Ir", 0.8787, 0.1214, 0.8475], ["Ir", 0.0975, 0.4025, 0.1286], ["Ir", 0.4025, 0.0975, 0.3713], ["Cu", 0.6164, 0.5583, 0.6124], ["Cu", 0.5583, 0.6164, 0.2129], ["Cu", 0.6376, 0.0371, 0.6336], ["Cu", 0.0371, 0.6376, 0.6917], ["B", 0.4463, 0.1004, 0.0184], ["B", 0.1004, 0.4463, 0.4349], ["B", 0.2316, 0.8151, 0.8037], ["B", 0.8151, 0.2316, 0.1496]]}, "notes_on_the_results": {"doubts": ["In r²SCAN its bands' parts of the mean Hall coefficient for equal paths nearly cancel, so unequal scattering could change even its sign."]}, "run_times": ["r²SCAN relaxation of the crystal, with a search for lower electronic states, in our DFT code (12 atoms): 406 s on 32 vCPUs (AMD EPYC).", "r²SCAN Fermi sheets at 295 K, with their orbits in a magnetic field, in our DFT code (12 atoms): 348 s on 16 vCPUs (Intel Xeon).", "r²SCAN Fermi sheets at 0 K, with their orbits in a magnetic field, in our DFT code, 2 runs (12 atoms): 155 to 396 s each on 16 vCPUs (Intel Xeon).", "PBEsol Fermi sheets at 295 K, with their orbits in a magnetic field, in our DFT code (12 atoms): 375 s on 16 vCPUs (Intel Xeon).", "LAK Fermi sheets at 295 K, with their orbits in a magnetic field, in our DFT code (12 atoms): 316 s on 16 vCPUs (AMD EPYC 9755).", "LAK Fermi sheets at 0 K, with their orbits in a magnetic field, in our DFT code (12 atoms): 92 s on 16 vCPUs (Intel Xeon).", "HSE06 Fermi sheets at 295 K, with their orbits in a magnetic field, in our DFT code (12 atoms): 248 s on 16 vCPUs (AMD EPYC).", "HSE06 Fermi sheets at 0 K, with their orbits in a magnetic field, in our DFT code (12 atoms): 385 s on 16 vCPUs (Intel Xeon).", "r²SCAN with spin–orbit coupling Fermi sheets at 295 K, with their orbits in a magnetic field, in our DFT code, in which at least one calculation stopped for want of memory: 535 s on 16 vCPUs (AMD EPYC).", "r²SCAN with spin–orbit coupling Fermi sheets at 295 K, with their orbits in a magnetic field, in our DFT code (12 atoms): 331 s on 16 vCPUs (AMD EPYC 9755).", "r²SCAN with spin–orbit coupling Fermi sheets at 295 K, for the sum over their triangles, in our DFT code, in which at least one calculation stopped for want of memory: 517 s on 16 vCPUs (Intel Xeon).", "r²SCAN with spin–orbit coupling Fermi sheets at 295 K, for the sum over their triangles, in our DFT code (12 atoms): 2,843 s on 32 vCPUs (Intel Xeon)."]}